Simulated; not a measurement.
{"formula": "La3CuGeSe7", "space_group": "P6_3", "property": "relaxed structure and ground state", "method": {"name": "SCAN", "program": "VASP 6.6.1", "in_general": "The crystal is relaxed with density functional theory in VASP, a plane-wave PAW code, using SCAN, a meta-GGA functional, with spin. DFT starts from a learned potential's guess (PET-MAD or PET-OMat) where that lies near the starting structure, and from the starting structure too where the guess goes far. A few collinear magnetic orders are tried wherever a moment survives, and the relaxation keeps the starting symmetry unless such an order lowers it. All this is at 0 K, for perfectly ordered crystals, without zero-point energy, spin–orbit coupling, a Hubbard U or long-range dispersion forces. VASP gives the energies, forces and stresses, and our own optimiser moves the atoms and the cell, with the stress corrected for the finite cutoff."}, "values": {"volume_Å3_per_atom": 25.73, "density_g_per_cm3": 5.95, "formation_energy_eV_per_atom": -1.597, "band_gap_eV": 1.5, "least_direct_gap_eV": 1.54, "magnetic_order": "none"}, "structure": {"cell": {"a": 10.739, "c": 6.184}, "sites": [["La", "6c", 0.1298, 0.3555, 0], ["Cu", "2a", 0, 0, 0.0263], ["Ge", "2b", "1/3", "2/3", 0.4148], ["Se", "2b", "1/3", "2/3", 0.7917], ["Se", "6c", 0.0918, 0.2511, 0.5176], ["Se", "6c", 0.1013, 0.5805, 0.2629]], "relaxed_in": "SCAN", "starting_structure": "a measured one from the Crystallography Open Database", "before_relaxation": {"space_group": "P6_3", "cell": {"a": 10.725, "c": 6.133}, "sites": [["La", "6c", 0.1296, 0.3563, 0], ["Cu", "2a", 0, 0, 0.0308], ["Ge", "2b", "1/3", "2/3", 0.4151], ["Se", "2b", "1/3", "2/3", 0.794], ["Se", "6c", 0.0925, 0.2543, 0.5158], ["Se", "6c", 0.1014, 0.5807, 0.2646]]}}, "measured": ["Measured at an unlisted temperature: a = 10.725 Å and c = 6.133 Å (Journal of Alloys and Compounds 335, 5, 2002; COD 1531982). The relaxed volume is 1.1% larger. In the measured cell, the relaxed fractional coordinates put every atom within 0.04 Å of its measured place."], "notes_on_the_results": {"notes": ["Relaxed La₃CuGeSe₇: space group P6_3, 24 atoms in the primitive cell, 25.73 Å³ per atom, 5.95 g/cm³", "Neighbours: La has 8 Se at 2.98 to 3.35 Å and 1 Cu at 3.35 Å. Cu has 3 Se at 2.36 Å, 2 Cu at 3.09 Å and 3 La at 3.35 Å [CuSe₃ trigonal plane]. Ge has 4 Se (1 at 2.33 and 3 at 2.38 Å) [GeSe₄ tetrahedron, angles 105 to 113°]. Se1 has 1 Ge at 2.33 Å and 3 La at 3.21 Å. Se2 has 1 Cu at 2.36 Å and 4 La (2 at 2.98, 1 at 3.14 and 1 at 3.35 Å). Se3 has 1 Ge at 2.38 Å and 3 La (1 at 3.05, 1 at 3.15 and 1 at 3.24 Å). The shortest La–Ge distance is 3.90 Å.", "Formation energy: −1.597 eV per atom, from double hcp La (space group P6_3/mmc), fcc Cu (space group Fm-3m), Ge (space group Fd-3m) and trigonal Se (space group P3_121).", "Magnetism: no moments survive from a start with parallel spins.", "Band gap (SCAN): 1.50 eV, indirect, from a point near k = (0, 0, 0.14) to a point near k = (0, 0, 0.35). At their nearest, the two edges' k-points lie 0.21 Å⁻¹ apart. The least direct gap is 1.54 eV, at a point near k = (0, 0, 0.32). Here k is in the reciprocal axes of the conventional cell."]}, "run_times": {"this_calculation": ["The learned potential PET-MAD, first guess at the structure, which DFT may not use (24 atoms): 16 s on 4 vCPUs (Intel Xeon).", "VASP, SCAN single point, 2 runs (24 atoms): 13 min (45 k-points) and 72 min (12 k-points, spin-polarised, light settings) on 16 vCPUs (AMD EPYC).", "The learned potential PET-OMat, finite-difference Hessian to precondition DFT's relaxation (24 atoms): 12 s on 4 vCPUs (AMD EPYC).", "VASP, SCAN relaxation (24 atoms, 12 k-points, 12 steps): 73 min on 16 vCPUs (AMD EPYC).", "VASP, SCAN single point with band energies (24 atoms, 36 k-points, bands at 56 k-points): 36 min on 16 vCPUs (AMD EPYC).", "Together these used 52 vCPU-hours."]}}